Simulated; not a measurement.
{"formula": "RuRh2Pt6", "space_group": "C2/m", "property": "band gap", "method": {"name": "HSE06, without phonons or spin–orbit coupling", "program": "dft", "known_error": "In our tests HSE06 closed several narrow gaps, of up to 0.3 eV, and an optical one of 0.75 eV. A zero can also be false where the real crystal has a lower symmetry."}, "notes": ["The remaining notes are on the crystal's structure and ground state.", "The magnetic orders were compared without spin–orbit coupling, which is strong on Ru, and can change which is lowest.", "r²SCAN can give a metal moments that are too large, or that the real one lacks, and can choose the wrong order."], "caution": "Some of these results are doubtful; see the notes after them.", "values": {"band_gap_eV": 0.0}, "structure": {"cell": {"a": 8.72, "b": 3.895, "c": 8.259, "beta": 108.53}, "sites": [["Ru", "2a", 0, 0, 0], ["Rh", "4i", 0.3341, 0, 0.4471], ["Pt", "4i", 0.001, 0, 0.3341], ["Pt", "4i", 0.3336, 0, 0.1103], ["Pt", "4i", 0.3343, 0, 0.7767]], "relaxed_in": "r²SCAN", "starting_structure": "a calculated one from the Alexandria database"}, "ground_state": {"method": "r²SCAN", "program": "dft", "energy_above_hull_meV_per_atom": 24, "band_gap_eV": 0.0, "band_gap_with_spin_orbit_eV": 0.0, "magnetic_order": "antiferromagnetic"}, "notes_on_the_results": {"notes": ["The moments change markedly in HSE06: one on Ru is 2.30 μB, against 1.14 μB in r²SCAN.", "In a metal a hybrid usually overstates the moments of d electrons, so the larger moment needn't be the right one.", "The remaining notes are on the crystal's structure and ground state.", "Spin–orbit coupling takes the ground state's largest spin moment from 1.14 to 0.68 μB."]}, "run_times": {"this_property": ["HSE06 single point with band energies (18 atoms, 70 k-points, bands at 15 k-points, spin-polarised): 34 min on 32 vCPUs (AMD EPYC).", "HSE06 single point (18 atoms, 70 k-points, spin-polarised): 21 min on 16 vCPUs (AMD EPYC).", "Together these used 24 vCPU-hours."]}}